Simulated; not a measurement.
{"formula": "Fe2ZrI8", "space_group": "C2/m", "property": "electric field gradients and quadrupole couplings", "method": {"name": "r²SCAN+U+rVV10 (U = 2.5 eV on Fe)", "program": "dft", "known_error": "In our tests on 74 crystals, none a known magnet or with a U, 83 quadrupole couplings lay typically 10% from the measured ones, but small ones can be far off, and in four salts with nearly degenerate d orbitals Fe's Mössbauer splittings were mostly 1.6 to 3 times too large."}, "notes": ["The gradients are for atoms at rest. Vzz is the tensor's principal value of largest size. A coupling is the size of eQVzz/h, for the isotope's tabulated quadrupole moment Q (Stone, IAEA, INDC(NDS)-0833, 2021). A site's number counts its element's sites in the structure's order.", "Spin–orbit coupling is left out, which can move the gradients at and beside I. In our tests it moved some heavy elements' by next to nothing, and Bi's in Bi₂Se₃ by over half.", "The gradients are those of the magnetic state, whose order, uneven filling of the orbitals or slight distortion can give a site a gradient or an asymmetry that the structure's symmetry forbids. Where it makes a site's atoms differ, the largest is given. An NQR line leaves out the hyperfine field of that order, which would split it.", "The remaining notes are on the crystal's structure and ground state.", "In our tests on five chlorides and bromides, the gap in r²SCAN with a U was up to 1.5 eV too narrow.", "With spin–orbit coupling a gap in r²SCAN+U+rVV10 is usually too narrow, so it needn't be nearer the real one than the gap without.", "r²SCAN+U+rVV10 can choose the wrong magnetic order, or give one to a crystal that really has none."], "caution": "The crystal's structure or ground state is in some doubt; see the notes after the results.", "structure": {"cell": {"a": 13.664, "b": 8.541, "c": 10.236, "beta": 134.02}, "sites": [["Fe", "4i", 0.0135, 0, 0.6674], ["Zr", "2a", 0, 0, 0], ["I", "4i", 0.2136, 0, 0.679], ["I", "4i", 0.2794, 0, 0.3114], ["I", "8j", 0.0385, 0.2493, 0.8425]], "relaxed_in": "r²SCAN+U+rVV10 (U = 2.5 eV on Fe)", "starting_structure": "a calculated one from the Alexandria database"}, "values": {"sites": {"Fe": {"Vzz_1e21_V_per_m2": 17.6, "asymmetry": 0.65}, "Zr": {"Vzz_1e21_V_per_m2": -9.16, "asymmetry": 0.36, "isotope": "91Zr", "quadrupole_coupling_size_MHz": 39.0, "highest_NQR_line_MHz": 11.4}, "I1": {"Vzz_1e21_V_per_m2": -31.1, "asymmetry": 0.23, "Vzz_axis": "along b", "isotope": "127I", "quadrupole_coupling_size_MHz": 517, "highest_NQR_line_MHz": 153}, "I2": {"Vzz_1e21_V_per_m2": 17.2, "asymmetry": 0.32, "Vzz_axis": "towards a neighbouring Zr", "isotope": "127I", "quadrupole_coupling_size_MHz": 285, "highest_NQR_line_MHz": 84.0}, "I3": {"Vzz_1e21_V_per_m2": -30.1, "asymmetry": 0.42, "Vzz_axis": "at 89° to its shortest bond (to Fe)", "isotope": "127I", "quadrupole_coupling_size_MHz": 500, "highest_NQR_line_MHz": 145}}}, "ground_state": {"method": "r²SCAN+U+rVV10", "program": "dft", "energy_above_hull_meV_per_atom": 51, "magnetic_order": "antiferromagnetic"}, "notes_on_the_results": {"notes": ["By Löwdin's projections, I1's p orbital along the axis of Vzz holds 1.93 electrons, and the two across it 1.75 each on average; I2's p orbital along the axis of Vzz holds 1.69 electrons, and the two across it 1.83 each on average; I3's p orbital along the axis of Vzz holds 1.89 electrons, and the two across it 1.72 each on average. These counts move charge from anions to cations, so they compare only between sites with like neighbours, and to about 0.03 electron. In our tests an imbalance of under 0.2 electron followed the gradient poorly.", "The remaining notes are on the crystal's structure and ground state.", "The crystal's relaxation moved far from the starting structure.", "The electrons with a U may settle in several states, and this is the lowest that a search found in this cell.", "The ground state's band edges weren't searched for again with spin–orbit coupling, so its gap with that may be too wide."]}, "run_times": {"this_property": ["r²SCAN+U+rVV10 single point with electric field gradients (22 atoms, 50 k-points, spin-polarised): 3.6 min on 16 vCPUs (Intel Xeon).", "r²SCAN+U+rVV10 single point (22 atoms, 50 k-points, spin-polarised): 3.8 min on 16 vCPUs (Intel Xeon).", "Together these used 2.0 vCPU-hours."]}}